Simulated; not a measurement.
{"formula": "Bi5Ru2O12", "space_group": "C2/m", "property": "band gap", "method": {"name": "HSE06, without phonons or spin–orbit coupling", "program": "dft", "known_error": "In our one test on a magnet of a 4d or 5d metal HSE06's gap was about 2 eV wider than the measured one, and in 44 magnetic insulators of 3d metals it missed by 0.7 eV on average."}, "notes": ["Whether the gap is direct is judged in the zone of the magnetic cell, which is twice as large as the crystal's primitive cell and folds its bands.", "Spin–orbit coupling, which is left out, may change this gap.", "The remaining notes are on the crystal's structure and ground state.", "The magnetic orders were compared without spin–orbit coupling, which is strong on Ru, and can change which is lowest.", "r²SCAN can choose the wrong magnetic order, or give one to a crystal that really has none."], "caution": "The crystal's structure or ground state is in some doubt; see the notes after the results.", "values": {"band_gap_eV": 1.58, "gap_type": "indirect", "least_direct_gap_eV": 1.61, "band_gap_with_spin_orbit_eV": null}, "structure": {"cell": {"a": 12.797, "b": 5.94, "c": 7.562, "beta": 107.76}, "sites": [["Bi", "2a", 0, 0, 0], ["Bi", "4i", 0.3051, 0, 0.1466], ["Bi", "4i", 0.3063, 0, 0.6701], ["Ru", "4h", 0, 0.2359, 0.5], ["O", "4i", -0.0025, 0, 0.6851], ["O", "4i", 0.4988, 0, 0.6689], ["O", "8j", 0.1542, 0.2509, 0.0813], ["O", "8j", 0.1596, 0.2522, 0.5887]], "relaxed_in": "r²SCAN", "starting_structure": "a calculated one from the Alexandria database"}, "ground_state": {"method": "r²SCAN", "program": "dft", "energy_above_hull_meV_per_atom": 22, "band_gap_eV": 0.74, "band_gap_with_spin_orbit_eV": 0.65, "magnetic_order": "antiferromagnetic"}, "notes_on_the_results": {"notes": ["HSE06 with spin–orbit coupling isn't set up here for magnets. The change that the coupling makes in r²SCAN would leave a gap of 1.50 eV, but what it does to this partly filled shell there needn't hold in HSE06.", "The remaining notes are on the crystal's structure and ground state.", "The ground state's band edges weren't searched for again with spin–orbit coupling, so its gap with that may be too wide."]}, "run_times": {"this_property": ["HSE06 single point with band energies (38 atoms, 18 k-points, bands at 7 k-points, spin-polarised): 2.8 min on 32 vCPUs (Intel Xeon)."]}}